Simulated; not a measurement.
{"material": "Pd(111) on Ga₂O₃(100) (β-gallia structure)", "family": "metal films on oxides and halides", "design": {"metal": "Pd(111)", "substrate": "Ga2O3(100)"}, "interface": "Pd(111) on Ga₂O₃(100) (β-gallia structure)", "metal_structure": "fcc", "model": "A clean film on a clean face, at 0 K. It is strained to a common cell with at least six of its atoms to a layer, and never to a smaller one or a multiple of that, even where the two lattices match, so it usually meets the face at many different sites. The work of adhesion is the work to part them, or twice the metal's surface energy if that is less. The contact angle follows from it by the Young–Dupré equation.", "method": "r²SCAN+rVV10 with PAW at 450 eV, in the DFT code. The learned potential PET-MAD searched for the face's reconstruction and the film's placing, and DFT relaxed the lowest that it found, with the ceramic's lower half held and the film's outer layers rigid. There is no dipole correction. Each material's crystal and surface energy, and an insulator's band edges, were calculated once beforehand, and aren't among this design's timed runs.", "check_against_measurements": {"summary": "The work of adhesion was compared with published wetting, mostly read at second hand (Harding 1970, Ogino 1973, Li 1992, Gladkikh 2015, and others). Nearly all is of liquid drops, whose works were divided by 0.78, the median ratio of the liquids' measured tensions to the calculated surface energies. On 46 pairs, changes were 0.73 J/m² off, against 0.84 for predicting none, but changes of substrate alone were no better than predicting none, and Fe, Co and Ni on silica came out about 1 J/m² too low. So the least change is supported only for a change of metal. A single contact angle, fitted to all pairs, does better, at 0.60. Pairs that reacted in the laboratory were left out, though some are allowed here, such as Ti on MgO. The angle was not scored, and the height and the barrier are unchecked. Three pairs that were found later, on Y₂O₃ and BaTiO₃, were missed by 0.4 to 0.6 J/m², and leave those figures nearly as they are. Only 16 of the listed crystals were compared, so the rest are unchecked, as are films of Sb, Bi and compounds.", "properties": {"work of adhesion": {"bar": "missed, with an error in a change of 0.73 J/m² where at most 0.45 was allowed, and 73% of signs right where 80% were needed", "least_change_taken_as_resolved": "0.8 J/m²"}}, "failed": {"a work of adhesion's change between two substrates": "an error in a change of 0.68 J/m², against a bar of 0.45 and 0.60 for predicting no change"}}, "work_of_adhesion_J_per_m2": 0.99, "work_to_part_J_per_m2": 0.99, "work_to_part_before_sides_relax_J_per_m2": 1.13, "work_to_part_by_PET_MAD_J_per_m2": 0.67, "given_back_as_sides_relax_J_per_m2": {"film": 0.01, "ceramic": 0.13}, "contact_angle_degrees": 118, "metal_surface_energy_J_per_m2": 1.89, "ceramic_surface_energy_mean_of_both_faces_J_per_m2": 0.88, "first_layer_above_highest_ceramic_atom_angstrom": 2.34, "first_layer_to_nearest_ceramic_atom": {"Pd–O": {"least_angstrom": 2.45, "mean_angstrom": 2.62, "film_atoms": 8, "film_atoms_near_the_least": 6, "near_means_within_angstrom": 0.35}, "Pd–Ga": {"least_angstrom": 2.6, "mean_angstrom": 3.05, "film_atoms": 8, "film_atoms_near_the_least": 4, "near_means_within_angstrom": 0.35}}, "in_the_top_angstrom_of_a_cell_of_the_bare_face": "2 O and 2 Ga", "area_angstrom2": 52.7, "film_principal_strains": [0.0528, -0.0457], "angle_as_laid_between_film_shortest_in_plane_bond_and_face_shortest_repeat_degrees": 32.5, "k_mesh": [4, 3, 1], "electron_barrier_with_HSE06_edges_eV": 1.07, "ceramic_HSE06_gap_on_its_mesh_eV": 4.26, "barrier_range_over_the_middle_atoms_eV": 0.5, "barrier_definition": "The bulk's HSE06 conduction edge, lined up on the electrostatic potential at the slab's middle atoms, less the slab's r²SCAN+rVV10 Fermi level. The range is the span of those atoms' line-ups. That span is between single sites of a thin, relaxed slab, and isn't the mean's error. In 173 test designs the innermost atoms alone moved the mean by at most about 0.25 eV.", "bulk_HSE06_and_r2SCAN_edges_seconds_on_16_CPUs": 66, "crystals": ["Ga₂O₃ is indexed in C2/m, with a = 12.210 Å, b = 3.032 Å, c = 5.794 Å, β = 103.8°, as DFT relaxed it."], "structure_relaxed_by_PET_MAD": {"cell_angstrom": [[0.0, 5.794, 0.0], [-9.097, 0.0, 0.0], [0.0, 0.0, 30.158]], "elements": ["O", "O", "O", "O", "O", "O", "Ga", "Ga", "Ga", "Ga", "Ga", "Ga", "O", "O", "O", "O", "O", "O", "Ga", "Ga", "Ga", "Ga", "Ga", "Ga", "O", "O", "O", "O", "O", "O", "O", "O", "O", "O", "O", "O", "Ga", "Ga", "Ga", "Ga", "Ga", "Ga", "O", "O", "O", "O", "O", "O", "Ga", "Ga", "Ga", "Ga", "Ga", "Ga", "O", "O", "O", "O", "O", "O", "Pd", "Pd", "Pd", "Pd", "Pd", "Pd", "Pd", "Pd", "Pd", "Pd", "Pd", "Pd", "Pd", "Pd", "Pd", "Pd", "Pd", "Pd", "Pd", "Pd", "Pd", "Pd", "Pd", "Pd", "Pd", "Pd", "Pd", "Pd", "Pd", "Pd", "Pd", "Pd"], "positions_angstrom": [[-6.066, 5.622, 5.5], [-3.034, 5.622, 5.5], [-0.001, 5.622, 5.5], [-6.063, 3.113, 5.521], [-3.031, 3.113, 5.521], [-9.095, 3.113, 5.521], [-4.549, 4.37, 5.765], [-1.517, 4.37, 5.765], [-7.582, 4.37, 5.765], [-6.063, 1.465, 6.404], [-3.031, 1.465, 6.404], [-9.096, 1.465, 6.404], [-4.548, 1.456, 7.475], [-1.515, 1.456, 7.475], [-7.58, 1.456, 7.475], [-4.548, 4.403, 7.658], [-1.515, 4.403, 7.658], [-7.58, 4.403, 7.658], [-6.064, 4.366, 8.669], [-3.032, 4.366, 8.669], [-9.096, 4.366, 8.669], [-4.548, 1.556, 9.451], [-1.516, 1.556, 9.451], [-7.581, 1.556, 9.451], [-6.064, 2.764, 9.529], [-3.032, 2.764, 9.529], [0.0, 2.764, 9.529], [-6.064, 0.158, 9.618], [-3.032, 0.158, 9.618], [0.0, 0.158, 9.618], [-4.552, 1.333, 11.48], [-1.516, 1.325, 11.468], [-7.577, 1.333, 11.474], [-4.552, 4.526, 11.566], [-1.519, 4.527, 11.556], [-7.58, 4.531, 11.552], [-6.066, 5.739, 11.619], [-3.036, 5.734, 11.617], [-0.001, 5.735, 11.614], [-4.554, 2.922, 12.441], [-1.519, 2.917, 12.412], [-7.574, 2.927, 12.419], [-6.073, 2.921, 13.496], [-3.026, 2.875, 13.476], [-9.097, 2.894, 13.461], [-6.07, 0.061, 13.59], [-3.03, 0.038, 13.584], [0.0, 0.044, 13.582], [-4.548, 0.036, 14.618], [-1.516, -0.009, 14.61], [-7.584, 0.057, 14.617], [-6.061, 2.953, 15.42], [-3.034, 2.894, 15.391], [-9.103, 2.912, 15.366], [-4.518, 4.222, 15.544], [-1.518, 4.158, 15.536], [-7.62, 4.256, 15.582], [-4.561, 1.636, 15.566], [-1.494, 1.575, 15.595], [-7.587, 1.669, 15.571], [-5.774, 6.441, 17.978], [-12.633, 5.021, 17.946], [-10.358, 6.51, 17.863], [-8.033, 5.008, 17.857], [-5.787, 9.326, 17.982], [-12.622, 7.941, 17.953], [-10.34, 9.408, 17.903], [-8.05, 7.897, 17.889], [-6.397, 7.905, 20.207], [-13.208, 6.461, 20.207], [-10.932, 7.927, 20.161], [-8.666, 6.438, 20.124], [-6.399, 5.016, 20.2], [-13.207, 9.367, 20.213], [-10.931, 5.04, 20.153], [-8.663, 9.341, 20.137], [-7.017, 9.361, 22.411], [-4.743, 7.912, 22.411], [-11.565, 9.361, 22.411], [-9.291, 7.912, 22.411], [-7.017, 6.464, 22.411], [-4.743, 5.015, 22.411], [-11.565, 6.464, 22.411], [-9.291, 5.015, 22.411], [-5.501, 6.464, 24.658], [-12.323, 5.015, 24.658], [-10.049, 6.464, 24.658], [-7.775, 5.015, 24.658], [-5.501, 9.361, 24.658], [-12.323, 7.912, 24.658], [-10.049, 9.361, 24.658], [-7.775, 7.912, 24.658]]}, "structure_relaxed_by_DFT": {"cell_angstrom": [[0.0, 5.794, 0.0], [-9.097, 0.0, 0.0], [0.0, 0.0, 30.158]], "elements": ["O", "O", "O", "O", "O", "O", "Ga", "Ga", "Ga", "Ga", "Ga", "Ga", "O", "O", "O", "O", "O", "O", "Ga", "Ga", "Ga", "Ga", "Ga", "Ga", "O", "O", "O", "O", "O", "O", "O", "O", "O", "O", "O", "O", "Ga", "Ga", "Ga", "Ga", "Ga", "Ga", "O", "O", "O", "O", "O", "O", "Ga", "Ga", "Ga", "Ga", "Ga", "Ga", "O", "O", "O", "O", "O", "O", "Pd", "Pd", "Pd", "Pd", "Pd", "Pd", "Pd", "Pd", "Pd", "Pd", "Pd", "Pd", "Pd", "Pd", "Pd", "Pd", "Pd", "Pd", "Pd", "Pd", "Pd", "Pd", "Pd", "Pd", "Pd", "Pd", "Pd", "Pd", "Pd", "Pd", "Pd", "Pd"], "positions_angstrom": [[-6.066, 5.622, 5.5], [-3.034, 5.622, 5.5], [-0.001, 5.622, 5.5], [-6.063, 3.113, 5.521], [-3.031, 3.113, 5.521], [-9.095, 3.113, 5.521], [-4.549, 4.37, 5.765], [-1.517, 4.37, 5.765], [-7.582, 4.37, 5.765], [-6.063, 1.465, 6.404], [-3.031, 1.465, 6.404], [-9.096, 1.465, 6.404], [-4.548, 1.456, 7.475], [-1.515, 1.456, 7.475], [-7.58, 1.456, 7.475], [-4.548, 4.403, 7.658], [-1.515, 4.403, 7.658], [-7.58, 4.403, 7.658], [-6.064, 4.366, 8.669], [-3.032, 4.366, 8.669], [-9.096, 4.366, 8.669], [-4.548, 1.556, 9.451], [-1.516, 1.556, 9.451], [-7.581, 1.556, 9.451], [-6.064, 2.764, 9.529], [-3.032, 2.764, 9.529], [0.0, 2.764, 9.529], [-6.064, 0.158, 9.618], [-3.032, 0.158, 9.618], [0.0, 0.158, 9.618], [-4.551, 1.331, 11.457], [-1.515, 1.325, 11.447], [-7.579, 1.331, 11.453], [-4.549, 4.52, 11.536], [-1.516, 4.519, 11.523], [-7.58, 4.522, 11.523], [-6.065, 5.731, 11.615], [-3.032, 5.728, 11.613], [0.0, 5.729, 11.612], [-4.552, 2.921, 12.435], [-1.517, 2.917, 12.407], [-7.575, 2.925, 12.418], [-6.071, 2.918, 13.469], [-3.024, 2.875, 13.451], [-9.098, 2.889, 13.442], [-6.072, 0.052, 13.552], [-3.024, 0.033, 13.546], [-0.001, 0.039, 13.547], [-4.546, 0.028, 14.578], [-1.514, -0.009, 14.586], [-7.585, 0.046, 14.59], [-6.057, 2.945, 15.412], [-3.036, 2.89, 15.383], [-9.098, 2.906, 15.364], [-4.514, 4.213, 15.481], [-1.518, 4.155, 15.484], [-7.622, 4.241, 15.522], [-4.562, 1.631, 15.497], [-1.495, 1.579, 15.544], [-7.578, 1.66, 15.512], [-5.819, 6.461, 17.926], [-12.681, 5.03, 17.898], [-10.396, 6.499, 17.83], [-8.075, 5.031, 17.838], [-5.831, 9.334, 17.929], [-12.656, 7.945, 17.894], [-10.38, 9.421, 17.873], [-8.1, 7.918, 17.862], [-6.405, 7.91, 20.156], [-13.217, 6.471, 20.152], [-10.944, 7.935, 20.11], [-8.678, 6.447, 20.094], [-6.404, 5.026, 20.15], [-13.217, 9.375, 20.152], [-10.945, 5.05, 20.111], [-8.673, 9.352, 20.099], [-6.994, 9.366, 22.35], [-4.72, 7.918, 22.35], [-11.543, 9.366, 22.35], [-9.268, 7.918, 22.35], [-6.994, 6.469, 22.35], [-4.72, 5.02, 22.35], [-11.543, 6.469, 22.35], [-9.268, 5.02, 22.35], [-5.478, 6.469, 24.596], [-12.301, 5.02, 24.596], [-10.026, 6.469, 24.596], [-7.752, 5.02, 24.596], [-5.478, 9.366, 24.596], [-12.301, 7.918, 24.596], [-10.026, 9.366, 24.596], [-7.752, 7.918, 24.596]]}, "run_times": ["search of a film's placings with PET-MAD (92 atoms): 25 s on 16 vCPUs (AMD EPYC).", "r²SCAN+rVV10 relaxation of a slab, 5 runs (32 to 92 atoms): 27 to 258 s each on 16 vCPUs (AMD EPYC).", "r²SCAN+rVV10 levels of a slab (92 atoms): 68 s on 16 vCPUs (Intel Xeon)."]}